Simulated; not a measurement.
{"formula": "C16H16NO2Ru", "space_group": "P-1", "property": "spin–orbit splittings at the band edges", "method": {"name": "r²SCAN with spin–orbit coupling", "program": "dft", "known_error": "In our tests on 11 semiconductors with no atom heavier than tellurium, r²SCAN's split-off energies were typically 5% under the measured ones (in Carrier and Wei, arXiv:cond-mat/0403409), while its gaps are usually too narrow, and its spin splittings have had only one test against measurement (Sakano et al., arXiv:1205.3005)."}, "notes": ["The bands, and so the gap, were made self-consistent with spin–orbit coupling, with no atom moved.", "The crystal has an inversion, which with time reversal keeps every level twofold, so no band's spins are split.", "Coordinates of k are in the reciprocal axes of the conventional cell.", "The remaining notes are on the crystal's structure and ground state.", "In a crystal of molecules, the gap in r²SCAN+rVV10 was typically 35 to 45% narrower than by G₀W₀ in our tests."], "values": {"r²SCAN_gap_without_the_coupling_eV": 2.65, "r²SCAN_gap_with_the_coupling_eV": 2.64, "valence_top_at": "zone-boundary point k = (0.5, 0, 0)", "conduction_bottom_at": "near k = (0.53, −0.29, 0.14)", "valence_spin_splitting_meV": 0, "valence_spin_splitting_coefficient_α_eV_Å": 0, "conduction_spin_splitting_meV": 0, "conduction_spin_splitting_coefficient_α_eV_Å": 0}, "structure": {"cell": {"a": 7.604, "b": 8.421, "c": 11.966, "alpha": 104.91, "beta": 101.6, "gamma": 108.55}, "sites": [["N", "2i", 0.2121, 0.2925, 0.3702], ["H", "2i", 0.0032, 0.6166, 0.7259], ["H", "2i", 0.0529, 0.5842, 0.4464], ["H", "2i", 0.0621, 0.7978, 0.5199], ["H", "2i", 0.1421, 0.7579, 0.3896], ["H", "2i", 0.0699, 0.1223, 0.7114], ["H", "2i", 0.1251, 0.1904, 0.183], ["H", "2i", 0.1641, 0.0799, 0.5886], ["H", "2i", 0.2083, 0.8709, 0.9447], ["H", "2i", 0.3124, 0.539, 0.5742], ["H", "2i", 0.3273, 0.0108, 0.1706], ["H", "2i", 0.3261, 0.2092, 0.7364], ["H", "2i", 0.4713, 0.4666, 0.6571], ["H", "2i", 0.4934, 0.497, 0.8836], ["H", "2i", 0.4639, 0.9811, 0.6353], ["H", "2i", 0.4677, 0.7891, 0.4385], ["H", "2i", 0.513, 0.7979, 0.0423], ["Ru", "2i", 0.1268, 0.4892, 0.935], ["C", "2i", 0.0339, 0.7009, 0.4313], ["C", "2i", 0.1171, 0.2733, 0.9479], ["C", "2i", 0.1328, 0.6231, 0.7878], ["C", "2i", 0.1669, 0.5914, 0.1161], ["C", "2i", 0.171, 0.3464, 0.6502], ["C", "2i", 0.1843, 0.18, 0.674], ["C", "2i", 0.2159, 0.1905, 0.2656], ["C", "2i", 0.2216, 0.4979, 0.767], ["C", "2i", 0.2413, 0.7579, 0.904], ["C", "2i", 0.3282, 0.422, 0.5908], ["C", "2i", 0.3236, 0.2977, 0.4744], ["C", "2i", 0.3288, 0.0894, 0.2583], ["C", "2i", 0.3903, 0.5597, 0.8723], ["C", "2i", 0.4034, 0.7207, 0.9549], ["C", "2i", 0.4404, 0.1988, 0.4753], ["C", "2i", 0.4436, 0.0938, 0.366], ["O", "2i", 0.1198, 0.141, 0.9584], ["O", "2i", 0.3, 0.6625, 0.2068]], "relaxed_in": "r²SCAN+rVV10", "starting_structure": "a measured one from the Crystallography Open Database"}, "ground_state": {"method": "r²SCAN+rVV10", "program": "dft", "energy_above_hull_meV_per_atom": 169, "magnetic_order": "none"}, "notes_on_the_results": {"notes": ["Without the coupling, neither edge is a threefold level that lies clear of the other bands, so no split-off energy is given.", "The remaining notes are on the crystal's structure and ground state.", "Its volume ends 7% smaller than in the measured structure from which it began. The calculation leaves out thermal and zero-point expansion."]}, "run_times": {"this_property": ["r²SCAN single point, 2 runs (72 atoms): 19 s (18 k-points) and 37 s (60 k-points) on 16 vCPUs (Intel Xeon).", "r²SCAN single point with band energies, 2 runs (72 atoms, 18 k-points): 35 s (bands at 56 k-points) and 44 s (bands at 95 k-points) on 16 vCPUs (Intel Xeon).", "r²SCAN+SOC single point with band energies (72 atoms, 18 k-points, with a search for the band edges over many further k-points): 46 s on 16 vCPUs (Intel Xeon).", "Together these used 48 vCPU-minutes."]}}